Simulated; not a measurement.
{"formula": "V2Rh3Ir3", "space_group": "Pm", "property": "Mössbauer parameters", "of": {"nucleus": "193Ir"}, "method": {"name": "r²SCAN", "program": "dft", "known_error": "These runs use's own PAW data, which differ from the ground state's."}, "notes": ["Spin–orbit coupling is left out, which can move the gradients at and beside Ir. In our tests it moved some heavy elements' by next to nothing, and Bi's in Bi₂Se₃ by over half.", "Where the asymmetry is near 1, the signs and Vzz's axis say little."], "values": {"sites": {"Ir1": {"isomer_shift_mm_per_s": 1.04, "quadrupole_splitting_mm_per_s": -1.51, "Vzz_1e21_V_per_m2": -9.3, "asymmetry": 0.58, "Vzz_axis": "along b"}, "Ir2": {"isomer_shift_mm_per_s": 0.97, "quadrupole_splitting_mm_per_s": 1.23, "Vzz_1e21_V_per_m2": 6.97, "asymmetry": 0.97}, "Ir3": {"isomer_shift_mm_per_s": 1.02, "quadrupole_splitting_mm_per_s": 1.28, "Vzz_1e21_V_per_m2": 8.13, "asymmetry": 0.38, "Vzz_axis": "at 81° to its shortest bond (to V)"}}, "mean_isomer_shift_mm_per_s": 1.01}, "structure": {"cell": {"a": 5.387, "b": 4.306, "c": 5.399, "beta": 119.75}, "sites": [["V", "1a", 0, 0, 0], ["V", "1b", 0.3343, 0.5, 0.6728], ["Rh", "1a", 0.002, 0, 0.5027], ["Rh", "1a", 0.5003, 0, 0.5042], ["Rh", "1b", 0.8353, 0.5, 0.1704], ["Ir", "1a", 0.5007, 0, 1.0011], ["Ir", "1b", 0.3331, 0.5, 0.1698], ["Ir", "1b", 0.8347, 0.5, 0.6709]], "relaxed_in": "r²SCAN", "starting_structure": "a calculated one from the Open Quantum Materials Database"}, "ground_state": {"method": "r²SCAN", "program": "dft", "energy_above_hull_meV_per_atom": 0, "magnetic_order": "none"}, "notes_on_the_results": {"notes": ["The parameters are for atoms at rest. Velocities are for the γ ray of 73 keV. The splitting has the sign of eQVzz, for the ground level's tabulated quadrupole moment Q of +751 mb (Stone, IAEA, INDC(NDS)-0833, 2021). A site's number counts its element's sites in the structure's order.", "At Ir2 the asymmetry is so near 1 that the quadrupole splitting and Vzz have no sign.", "By Löwdin's projections in the DFT code, Ir1's d orbitals hold 7.88 electrons, and dxy + dx²−y² − (dxz + dyz)/2 − dz² is +0.02, with z along the axis of Vzz; Ir2's d orbitals hold 7.87 electrons, and dxy + dx²−y² − (dxz + dyz)/2 − dz² is −0.01, with z along the axis of Vzz; Ir3's d orbitals hold 7.89 electrons, and dxy + dx²−y² − (dxz + dyz)/2 − dz² is −0.01, with z along the axis of Vzz. These counts move charge from anions to cations, so they compare only between sites with like neighbours, and to about 0.03 electron. A positive imbalance makes Vzz more positive, but uneven p orbitals, which aren't counted, often outweigh it.", "The isomer shift is against Ir metal, from the density at the nucleus by a straight line that is fitted to the measured shifts of 7 sites. So few sites make the known error itself unsure, and five of them are complex ions, which we calculated in salts of our own choice."]}, "run_times": {"this_property": ["r²SCAN single point with electric field gradients (8 atoms, 3,510 k-points): 54 s on 16 vCPUs (Intel Xeon).", "r²SCAN single point with electric field gradients on a coarser k-mesh as a check (8 atoms, 1,728 k-points): 3.9 min on 4 vCPUs (Intel Xeon).", "r²SCAN single point (8 atoms, 900 k-points): 32 s on 16 vCPUs (AMD EPYC).", "Together these used 38 vCPU-minutes."]}}